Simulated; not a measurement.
{"formula": "Tl5CrBr8", "space_group": "Cmmm", "property": "band gap", "method": {"name": "HSE06, without phonons or spin–orbit coupling, but for the values that name the coupling", "program": "dft", "known_error": "In our tests on 44 magnetic insulators of 3d metals, HSE06 missed the measured gap, mostly an edge of absorption, by 0.7 eV on average, and was usually too wide."}, "notes": ["Whether the gap is direct is judged in the zone of the magnetic cell, which is twice as large as the crystal's primitive cell and folds its bands.", "That is with the moments along c, and is only an estimate, since a magnet's band edges may be other states in the two methods.", "The remaining notes are on the crystal's structure and ground state.", "r²SCAN+U+rVV10 can choose the wrong magnetic order, or give one to a crystal that really has none."], "values": {"band_gap_eV": 2.14, "gap_type": "indirect, but nearly direct", "least_direct_gap_eV": 2.15, "band_gap_with_spin_orbit_eV": 2.11, "sizes_of_the_largest_moments_within_atomic_spheres_μB": {"Cr": 2.92}}, "structure": {"cell": {"a": 9.174, "b": 12.782, "c": 9.185}, "sites": [["Tl", "2a", 0, 0, 0], ["Tl", "8m", 0.25, 0.25, 0.2463], ["Cr", "2d", 0, 0, 0.5], ["Br", "4i", 0, 0.2615, 0], ["Br", "4j", 0, 0.1989, 0.5], ["Br", "8o", 0.1976, 0, 0.3066]], "relaxed_in": "r²SCAN+U+rVV10 (U = 1 eV on Cr)", "starting_structure": "a calculated one, made by putting other elements into a structure from the Materials Project or the Crystallography Open Database and relaxing it with the learned potential PET-OMat"}, "ground_state": {"method": "r²SCAN+U+rVV10", "program": "dft", "energy_above_hull_meV_per_atom": 76, "band_gap_eV": 1.42, "band_gap_with_spin_orbit_eV": 1.39, "magnetic_order": "antiferromagnetic"}, "notes_on_the_results": {"notes": ["The gap with spin–orbit coupling is HSE06's, less the 0.03 eV that the coupling takes from the gap in r²SCAN+U+rVV10 on this structure.", "The remaining notes are on the crystal's structure and ground state.", "The spins lie 7.9 Å or more apart and hardly couple, so they would be paramagnetic at all but the lowest temperatures."]}, "run_times": {"this_property": ["HSE06 single point with band energies (28 atoms, 9 k-points, bands at 5 k-points, spin-polarised): 1.7 min on 32 vCPUs (Intel Xeon)."]}}